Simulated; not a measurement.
{"formula": "Y2MgVO6", "space_group": "C2/m", "property": "refractive index and optical absorption", "method": {"name": "r²SCAN+U by independent particles, moved to HSE06's gap, without excitons, local fields, phonons or spin–orbit coupling", "program": "dft", "known_error": "We have no test on magnets, and in our tests on 54 other crystals with direct gaps over 1.2 eV, it missed the refractive index measured below the gap by 3% on average."}, "notes": ["The onsets share the error of HSE06's gap. In our tests on seven magnetic oxides of Ti or V, HSE06's gap was 0.9 to 2.2 eV wider than the measured one.", "The remaining notes are on the crystal's structure and ground state.", "r²SCAN+U can choose the wrong magnetic order, or give one to a crystal that really has none.", "A U can give moments to a compound with one d electron that really has none, as it does the metal SrVO₃, and VO₂, whose ions really pair."], "caution": "Some of these results are doubtful; see the notes after them.", "structure": {"cell": {"a": 9.347, "b": 5.411, "c": 5.407, "beta": 125.19}, "sites": [["Y", "4i", 0.2503, 0, 0.7779], ["Mg", "2a", 0, 0, 0], ["V", "2d", 0, 0.5, 0.5], ["O", "4i", 0.2658, 0, 0.3783], ["O", "8j", 0.065, 0.2533, 0.8106]], "relaxed_in": "r²SCAN+U (U = 1 eV on V)", "starting_structure": "a calculated one from the Alexandria database"}, "values": {"refractive_index_at_long_wavelengths": 2.06, "electronic_permittivity": 4.24, "refractive_index_at_589_nm": 2.11, "refractive_index_at_589_nm_by_polarisation": {"along b": 2.06, "at 19° from c": 2.09, "at 16° from a": 2.17}, "birefringence_at_long_wavelengths": 0.098, "birefringence_at_589_nm": 0.114, "abbe_number": 31, "onset_of_direct_absorption_at_1_per_μm_eV": 3.91, "onset_above_band_gap_eV": 0.9, "onset_of_direct_absorption_at_10_per_μm_eV": 4.79, "direct_absorption_at_589_nm_per_μm": 0, "efficiency_of_an_ideal_solar_cell_0.5_μm_thick_by_direct_absorption_percent": 0.7}, "ground_state": {"method": "r²SCAN+U", "program": "dft", "energy_above_hull_meV_per_atom": 58, "magnetic_order": "antiferromagnetic"}, "notes_on_the_results": {"notes": ["Every transition is moved up by 1.66 eV, which makes the least direct gap 3.03 eV, as in HSE06. The band gap in HSE06 is 3.01 eV, and without phonons nothing is absorbed between the two.", "The transition across r²SCAN+U's least direct gap is forbidden or nearly so: its Kane energy 2|p|²/m is under 0.01 eV. The first transition at that point whose mean Kane energy is 1 eV or more lies 2.48 eV higher.", "Direct absorption that is under 1 per μm, but can still matter in a thick piece, begins at the least direct gap of 3.03 eV.", "Some polarisation reaches 1 per μm at 3.24 eV, but from 3.25 to 3.82 eV none does, and only at 4.78 eV do they all. The first polarisation lies at 42° from b and the last at 41° from b, 77° apart. In between, the strongest absorption falls back to 0.00 per μm, at 3.58 eV.", "Up to 10 eV, the mean ε₂, smoothed by 0.1 eV, has peaks of 2.9 at 5.1 eV and 2.9 at 5.8 eV.", "Sunlight (AM1.5G) offers 1.8 mA/cm² above the band gap of 3.01 eV, of which a film 500 nm thick on a mirror, with no reflection at its front, absorbs 0.3. With only the radiative loss of a perfect absorber with that gap, a film's efficiency would be 0.7%. That is as uncertain as the absorption near the edge.", "The shift exceeds the gap that it corrects, so the strength of the absorption near the edge is uncertain. Where that absorption is strong, the index is uncertain too, even at long wavelengths. In a magnet one shift for all transitions is crude, and those within an ion's own shell, which colour many such crystals, are missing.", "A weaker band lies below the main absorption, and the onset at 1 per μm may be either's."]}, "run_times": {"this_property": ["HSE06 single point with band energies (20 atoms, 32 k-points, bands at 1 k-point, spin-polarised): 40 s on 16 vCPUs (AMD EPYC).", "r²SCAN+U single point with independent-particle optics (20 atoms, 192 k-points, 164 bands, k·p interpolation between the k-points, spin-polarised): 1.9 min on 16 vCPUs (AMD EPYC).", "r²SCAN+U single point with independent-particle optics (20 atoms, 192 k-points, 1 k-point for the optics, 55 empty bands, spin-polarised): 44 s on 16 vCPUs (AMD EPYC).", "Together these used 52 vCPU-minutes."]}}